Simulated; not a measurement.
{"formula": "Mg2Si", "space_group": "Fm-3m", "property": "the elastic constants, and the bulk, shear and Young's moduli", "method": {"name": "small strains, starting from the crystal as relaxed in MS2", "program": "VASP 6.6.1", "run_in": "MS2", "as_run": ["VASP strained the relaxed crystal, in MS2."], "in_general": "The cell is strained slightly along each independent direction, its atoms are relaxed, and the elastic constants are read from the stresses, in the ground state's own method and magnetic order. The moduli are Hill's means for a dense polycrystal at 0 K. They say how a perfect crystal gives at first, and nothing of when it yields or breaks. Our DFT code, VASP or ABINIT gives the forces and stresses, and our own scripts fit the constants to them. Outside our DFT code they also relax the atoms, and they correct VASP's stress for its cutoff."}, "notes": ["VASP strained the relaxed crystal, in MS2."], "values": {"bulk_modulus_in_GPa": 60, "shear_modulus_in_GPa": 51, "Young's_modulus_in_GPa": 120}, "structure": {"cell": {"a": 6.312}, "sites": [["Mg", "8c", 0.25, 0.25, 0.25], ["Si", "4a", 0, 0, 0]], "relaxed_in": "MS2", "starting_structure": "a measured one from the Crystallography Open Database"}, "notes_on_the_results": {"notes": ["Elastic constants in GPa (atoms relaxed under strains of about 1%): C₁₁ = 129, C₁₂ = 26.1, C₄₄ = 51.0.", "A polycrystal, by Hill's mean: bulk modulus 60.3 GPa, shear modulus 51.1 GPa, Young's modulus 120 GPa, Poisson's ratio 0.17."]}, "run_times": {"this_calculation": ["The learned potential PET-OMat, finite-difference Hessian to precondition DFT's relaxation, 2 runs (3 atoms): 10 s each on 4 vCPUs (AMD EPYC).", "VASP, MS2 relaxation in a fixed cell for the elastic constants, 2 runs (3 atoms, 9×9×9 k-mesh, 2 steps): 30 to 37 s each on 16 vCPUs.", "Together these used 19 vCPU-minutes."]}}